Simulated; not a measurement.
{"formula": "TiAu2", "space_group": "I4/mmm", "property": "a calculation that gave no result", "of": "relaxed structure and ground state", "method": {"name": "r²SCAN-L", "program": "VASP 6.6.1", "in_general": "The crystal is relaxed with density functional theory in VASP, a plane-wave PAW code, using r²SCAN-L, a meta-GGA functional that takes the density's Laplacian in place of the orbitals' kinetic energy, with spin. DFT starts from a learned potential's guess (PET-MAD or PET-OMat) where that lies near the starting structure, and from the starting structure too where the guess goes far. A few collinear magnetic orders are tried wherever a moment survives, and the relaxation keeps the starting symmetry unless such an order lowers it. All this is at 0 K, for perfectly ordered crystals, without zero-point energy, spin–orbit coupling, a Hubbard U or long-range dispersion forces. VASP gives the energies, forces and stresses, and our own optimiser moves the atoms and the cell, with the stress corrected for the finite cutoff. With moments it converges badly in VASP at these settings. In our tests on 16 small magnets a tenth of its runs failed, and only four crystals had a result after four or more hours on 16 CPUs. Four elements that it doesn't take here converged in it to energies that seem too low by over 0.1 eV per atom, and a compound could do the same."}, "notes": ["Its times may leave out other runs that it had begun."], "structure": {"relaxed_in": null, "starting_structure": "a calculated one from the Materials Project", "before_relaxation": {"space_group": "I4/mmm", "cell": {"a": 3.437, "c": 8.579}, "sites": [["Ti", "2a", 0, 0, 0], ["Au", "4e", 0, 0, 0.3356]]}}, "notes_on_the_results": {"notes": ["The electrons settled in another state when the bands were calculated."]}, "run_times": {"this_calculation": ["VASP, r²SCAN-L single point, 6 runs (light settings): from 62 s (3 atoms, 512 k-points) to 67 min (6 atoms, 256 k-points, spin-polarised) on 4 vCPUs, summing to 91 min.", "VASP, r²SCAN-L single point, 4 runs (spin-polarised): from 6.8 min (6 atoms, 288 k-points, light settings) to 18 min (6 atoms, 432 k-points) on 16 vCPUs, summing to 51 min.", "The learned potential PET-OMat, finite-difference Hessian to precondition DFT's relaxation, 3 runs: from 9 s (3 atoms) to 9 s (6 atoms) on 4 vCPUs (AMD EPYC), summing to 27 s.", "VASP, r²SCAN-L relaxation, 4 runs (spin-polarised): from 23 min (3 atoms, 400 k-points, 4 steps) to 2.0 h (6 atoms, 432 k-points, 8 steps) on 16 vCPUs, summing to 3.3 h.", "VASP, r²SCAN-L relaxation, with its SCF unconverged (3 atoms, 2,025 k-points, spin-polarised): 38 min on 16 vCPUs (AMD EPYC).", "VASP, check of an input that wasn't run, unfinished: 2 s on 16 vCPUs (Intel Xeon).", "VASP, r²SCAN-L single point with band energies (6 atoms, 432 k-points, bands at 121 k-points, spin-polarised): 12 min on 16 vCPUs (AMD EPYC).", "Together these used 85 vCPU-hours."]}}